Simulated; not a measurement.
{"formula": "NaBaUO4", "space_group": "I4mm", "property": "altermagnetism and spin splitting", "method": {"name": "r²SCAN+U (U = 1 eV on uranium)", "program": "dft", "known_error": "Its classing of a given order agreed with a second analysis for all 137 antiferromagnets in our tests, so it is as sure as the calculated order and structure."}, "notes": ["In the calculated order, spins are opposed in all of the U–U pairs at 4.37 Å and in none at 6.19 Å. The real crystal's pattern can be another.", "The values leave out spin–orbit coupling.", "The remaining notes are on the crystal's structure and ground state.", "The moments on uranium are the spins alone, without the orbital moment, which opposes the spin and is usually as large or larger. The real moments on uranium, and their order, may be quite different, or they may vanish.", "In our tests on UO₂, CeO₂ and CeF₃, the gap in r²SCAN+U was about 1 to 3 eV too narrow (against the measured gaps in Chen and Kaltsoyannis, J. Phys. Chem. C 126, 11426, 2022; Lukens et al., Chemical Science, 2023; and Itoh et al., Journal of Luminescence, 2009).", "With spin–orbit coupling a gap in r²SCAN+U is usually too narrow, so it needn't be nearer the real one than the gap without.", "r²SCAN+U can choose the wrong magnetic order, or give one to a crystal that really has none."], "structure": {"cell": {"a": 4.375, "c": 12.947}, "sites": [["Na", "2a", 0, 0, 0], ["Ba", "2a", 0, 0, 0.3053], ["U", "2a", 0, 0, 0.6527], ["O", "2a", 0, 0, 0.4965], ["O", "2a", 0, 0, 0.8153], ["O", "4b", 0, 0.5, 0.1609]], "relaxed_in": "r²SCAN+U (U = 1 eV on uranium)", "starting_structure": "a calculated one from the Alexandria database"}, "values": {"is_altermagnet": false, "largest_spin_moment_within_a_sphere_μB": 0.85}, "ground_state": {"method": "r²SCAN+U", "program": "dft", "energy_above_hull_meV_per_atom": 77, "magnetic_order": "antiferromagnetic"}, "notes_on_the_results": {"notes": ["It isn't an altermagnet, since a translation takes one spin's atoms to the other's, which makes the two spins' bands the same at every k-point. None of the orders that were searched is one."]}}